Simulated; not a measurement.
{"subject": "3C-SiC with N on 0.926% of the C sites (4.5×10²⁰ cm⁻³)", "series": ["Dopants on 0.926% of the C sites of 3C-SiC (4.5×10²⁰ cm⁻³)", "N on C in 3C-SiC"], "host": {"name": "3C-SiC", "space_group": "F-43m", "conventional_vectors_ang": {"a": [4.357, 0.0, 0.0], "b": [0.0, 0.0, 4.357], "c": [0.0, -4.357, 0.0]}, "about": "Its lattice was relaxed beforehand in our DFT code, with r²SCAN.", "conduction_edge_at": "X", "valence_edge_at": "Γ"}, "cell": {"about": "One neutral dopant in a periodic cell with the undoped lattice, so the dopants form an ordered array, all of them substitutional, with no pairs, clusters or compensating defects. It doesn't show whether so much can be dissolved, or how much of it would be active in a real sample. In particular, one neutral dopant can't form a negative DX centre by taking another's electron.", "formula": "Si108C107N", "nearest_dopants_apart_ang": 13.1, "vectors_ang": [[13.07, 0.0, 0.0], [0.0, 13.07, 0.0], [0.0, 0.0, 13.07]]}, "structure": {"method": "r²SCAN in VASP 6.6.1 (our patched build), on a k-mesh of 3×3×3, through Γ, with our own optimiser. PBEsol first relaxed 6 starts with no symmetry in a cell of 64 atoms: the dopant on its site, with its neighbours moved out or in, with a bond broken in either of two ways, and shaken. r²SCAN then relaxed the lowest few there, each with the symmetry that it nearly had, and the best once more with no symmetry and a bond stretched. The lowest, and up to three others that might be lower at this concentration, were then relaxed in this cell. A form with less symmetry is taken only if it's lower by about 0.03 eV. In r²SCAN, a dopant whose valence differs from the replaced atom's began with a moment, and unless one is given lost it, or was lower without it. A hybrid's own relaxation, which wasn't run, might trap a carrier that this leaves free.", "site": "C site, beside 4 Si", "point_group": "-43m", "keeps_the_site's_symmetry": true, "dopant's_move_ang": 0.0, "bonds_ang": ["Si 1.911", "Si 1.911", "Si 1.911", "Si 1.911"], "the_replaced_atom's_bonds_ang": ["Si 1.887", "Si 1.887", "Si 1.887", "Si 1.887"], "atoms_near_the_dopant_ang": ["N 0.000 0.000 0.000", "Si -1.104 1.104 1.104", "Si -1.104 -1.104 -1.104", "Si 1.103 1.104 -1.104", "Si 1.104 -1.104 1.104", "C 0.004 2.165 2.165", "C -0.004 2.165 -2.165", "C -0.004 -2.165 2.165", "C 0.004 -2.165 -2.165", "C 2.164 0.004 2.165", "C 2.164 -0.004 -2.165", "C 2.164 2.165 0.004", "C 2.165 -2.165 -0.004", "C -2.165 -0.004 2.165", "C -2.165 0.004 -2.165", "C -2.165 2.165 -0.004", "C -2.165 -2.165 0.004", "Si -1.089 1.089 -3.274", "Si -1.089 3.274 -1.089", "Si -1.089 -3.274 1.089", "Si -1.089 -1.089 3.274", "Si 1.089 1.089 3.274", "Si 1.089 3.274 1.089", "Si 1.089 -3.274 -1.089", "Si 1.089 -1.089 -3.274", "Si 3.274 1.089 1.089", "Si 3.274 -1.089 -1.089", "Si -3.274 1.089 -1.089", "Si -3.274 -1.089 1.089"]}, "lattice_strain": {"method": "r²SCAN in VASP 6.6.1 (our patched build): the doped cell's stress, less the undoped cell's and corrected for the plane waves' cutoff and the forces left on its atoms, over the host's stiffness. This is the strain that would free the cell, to first order, averaged over the dopant's orientations. It includes the free carriers' own effect. The bands below are at the undoped lattice, and the gap's further change is the undoped host's under this strain, in r²SCAN.", "known_error": "Against measured lattices, for 17 dopants in Si, Ge, diamond, GaAs, GaSb and two oxides, the median error in the strain over the dopants' density was 0.25 Å³, or 9%, with every sign right, which passed our check. In those oxides, Nb's in SrTiO₃ was 1% too large, and Sn's in In₂O₃ 37% too small. It has no layered host.", "mean_linear_strain_percent": -0.046, "linear_strain_over_the_dopants'_density_ang3": -1.03, "gap's_further_change_eV": -0.001}, "bands": {"method": "Each method is a self-consistent run in VASP 6.6.1 (our patched build) on the structure above, with a Gaussian smearing of 0.08 eV and no spin–orbit coupling. Our own script unfolds its orbitals by projecting them on the host's Bloch states. A doped cell's band edge is where most of the weight of the host's edge state has gone, so the dopant's own states may lie in the gap beyond it. Where the dopant splits degenerate states, an edge or valley is the mean of those that fold onto one k-point of the cell. Changes are from the same cell with no dopant, and an edge's own shift is against the mean potential at the cores of the host's atoms beyond the dopant's neighbours. A share on an atom is that of the weight within all the atoms' spheres. Carriers count as free where over half of their orbital (or 35%, if that gives a whole number of them) lies on the host's few states nearest the edge, or nearly all on its nearest dozen, and the edge itself holds some. Two filled orbitals that share one such state evenly count as one. The plane waves reach 430 eV, with the PAW files C_GW, N_GW and Si_GW. The undoped host's Fermi surface for that many carriers comes from fine k-meshes of its primitive cell, in the same method, at 0 K, and gives the rigid bands' values. The unfolded band's shift and slope at 2 pairs of k-points then give the values with the dopant, and those with the same carriers in a uniform background in its place. Those points lie away from the array's Bragg planes, on HSE06's surface for the nearest of 0.5, 1, 2 or 3 carriers in the cell. An ordered array also slows an orbital just by mixing in the host's states that it folds nearby, as a random alloy wouldn't. So the slope is divided by that which the same mixture of up to 14 of the nearest would have in the rigid bands. The Fermi level and the edges keep the array's repulsion between those states, except among nearly level ones, whose mean is taken. The optical mass is ne²/ε₀ωp², with ωp unscreened, so a measured plasma edge lies lower by about √ε∞. It has no enhancement by phonons. None of these functionals has the carriers' dynamical screening, which narrows a real doped crystal's gap, and only the hybrid has part of their exchange. The array folds host states near the conduction edge onto each other, and the dopant's self-consistent potential mixes them. The scattering potential is the root-mean-square matrix element between those that first become nearly level, about 0.00 eV from the edge and 1.44 Å⁻¹ apart, times the cell's volume. Where a second band is nearly level at the same wavevector, the mean includes the element with it too, which may be zero by symmetry. In the Born approximation the rate of scattering between them goes as its square. It isn't a mobility, and says nothing of scattering between other states. It's left out where the dopant mixes them strongly with further levels.", "known_error": "The masses missed our check against measured plasma energies: for 10 pairs of host and dopant, HSE06's median error was 32%, and the meta-GGAs' 19 to 34%. In HSE06, Mo in In₂O₃ got no mass, and counts as a miss. P in Ge was within 1%, Sn in In₂O₃ about 10% too light, C in GaAs 45% too heavy, and Nb in SrTiO₃ 65% too light. Two labs' masses for Al in ZnO themselves differ by a factor of 1.8. The rise of the absorption edge, or of the Fermi level over the valence edge, missed our check: for 10 donors in oxides and GaN, HSE06's was always above the measured one, by a median of 0.24 eV, or 82%, and the meta-GGAs' by 0.23 to 0.29 eV. It had the right order in 39 of the 41 pairs of one lab's samples that differ by over 0.05 eV. The gap's narrowing by carriers missed our check: for Si in β-Ga₂O₃ and Zn in GaAs, HSE06 gave only about 12% of that inferred from measurements, and the meta-GGAs about 5%. In our tests on F in ZnO and Al in Si, a cutoff of 620 eV with finer grids moved the meta-GGAs' change of gap, Fermi level and mass by at most 1%. For Al in 54 atoms of Si, a finer k-mesh moved HSE06's by 3%, 1% and under 1%. The array's shape matters. For 147 dopants in two shapes of cell, scaled to one concentration, r²SCAN's change of gap differed by a median of 0.012 eV (28% of it), and for one in ten by over 0.04 eV, or more than its own size. Between two shapes of cell, for 120 donors and acceptors in r²SCAN, the dopant's effect on the Fermi level differed by a median of 0.006 eV (2% of its depth), and for one in ten by over 0.04 eV (9%). Its effect on the mass differed by under 4% of the mass for nine in ten.", "r²SCAN, a meta-GGA": {"k_mesh": "4×4×4, shifted off Γ", "spin": "It was run without spin.", "outcome": "Each dopant gives 1 free electron to the host's conduction band, or 4.5×10²⁰ cm⁻³.", "undoped_gap_eV": 1.72, "gap_change_eV": -0.009, "conduction_edge": {"shift_eV": -0.027, "weight_kept_percent": 99, "on_the_dopant_percent": 0.5, "split_between": [{"shift_eV": -0.066, "weight_percent": 33}, {"shift_eV": -0.007, "weight_percent": 67}]}, "valence_edge": {"shift_eV": -0.018, "weight_kept_percent": 98, "on_the_dopant_percent": 0.2}, "free_electrons": {"with_the_dopant": {"fermi_level_above_the_conduction_edge_eV": 0.296, "fermi_level_above_the_valence_edge_eV": 2.007, "optical_mass_in_electron_masses": 0.327, "unscreened_plasma_energy_eV": 1.37}, "undoped_in_a_uniform_background": {"gap_change_eV": -0.004, "fermi_level_above_the_conduction_edge_eV": 0.305, "optical_mass_in_electron_masses": 0.326, "unscreened_plasma_energy_eV": 1.38}, "undoped_with_rigid_bands": {"fermi_level_above_the_conduction_edge_eV": 0.305, "optical_mass_in_electron_masses": 0.326, "unscreened_plasma_energy_eV": 1.38, "states_at_the_fermi_level_per_eV_cm3": 2.3e+21}, "rigid_bands'_change_with_spin_orbit_coupling": {"fermi_level's_depth_eV": -0.001, "optical_mass_percent": 0}}, "band_at_the_fermi_surface": {"slope_over_the_undoped_band's": 1.0, "at_each_pair_of_k_points": [1.0, 1.0], "with_only_the_seven_nearest_put_down_to_the_array": 0.99, "with_the_array's_own_slowing": 0.97, "weight_kept_percent": 95, "on_the_dopant_percent": 0.9, "mostly_in_its_shell": "s", "on_the_replaced_atom_when_undoped_percent": 0.3}, "scattering_potential_for_electrons_eV_ang3": 44.0}, "TASK, a meta-GGA made for band gaps": {"k_mesh": "4×4×4, shifted off Γ", "spin": "It was run without spin.", "outcome": "Each dopant gives 1 free electron to the host's conduction band, or 4.5×10²⁰ cm⁻³.", "undoped_gap_eV": 1.99, "gap_change_eV": -0.017, "conduction_edge": {"shift_eV": -0.036, "weight_kept_percent": 99, "on_the_dopant_percent": 0.5, "split_between": [{"shift_eV": -0.078, "weight_percent": 33}, {"shift_eV": -0.015, "weight_percent": 67}]}, "valence_edge": {"shift_eV": -0.019, "weight_kept_percent": 98, "on_the_dopant_percent": 0.2}, "free_electrons": {"with_the_dopant": {"fermi_level_above_the_conduction_edge_eV": 0.316, "fermi_level_above_the_valence_edge_eV": 2.289, "optical_mass_in_electron_masses": 0.308, "unscreened_plasma_energy_eV": 1.42}, "undoped_in_a_uniform_background": {"gap_change_eV": -0.014, "fermi_level_above_the_conduction_edge_eV": 0.325, "optical_mass_in_electron_masses": 0.307, "unscreened_plasma_energy_eV": 1.42}, "undoped_with_rigid_bands": {"fermi_level_above_the_conduction_edge_eV": 0.324, "optical_mass_in_electron_masses": 0.307, "unscreened_plasma_energy_eV": 1.42, "states_at_the_fermi_level_per_eV_cm3": 2.2e+21}}, "band_at_the_fermi_surface": {"slope_over_the_undoped_band's": 1.0, "at_each_pair_of_k_points": [1.0, 1.0], "with_only_the_seven_nearest_put_down_to_the_array": 1.0, "with_the_array's_own_slowing": 0.98, "weight_kept_percent": 96, "on_the_dopant_percent": 0.9, "mostly_in_its_shell": "s", "on_the_replaced_atom_when_undoped_percent": 0.3}, "scattering_potential_for_electrons_eV_ang3": 46.0}, "LAK, a meta-GGA made for gaps and bonding": {"k_mesh": "4×4×4, shifted off Γ", "spin": "It was run without spin.", "outcome": "Each dopant gives 1 free electron to the host's conduction band, or 4.5×10²⁰ cm⁻³.", "undoped_gap_eV": 2.135, "gap_change_eV": -0.02, "conduction_edge": {"shift_eV": -0.038, "weight_kept_percent": 99, "on_the_dopant_percent": 0.5, "split_between": [{"shift_eV": -0.081, "weight_percent": 33}, {"shift_eV": -0.016, "weight_percent": 67}]}, "valence_edge": {"shift_eV": -0.017, "weight_kept_percent": 98, "on_the_dopant_percent": 0.2}, "free_electrons": {"with_the_dopant": {"fermi_level_above_the_conduction_edge_eV": 0.285, "fermi_level_above_the_valence_edge_eV": 2.4, "optical_mass_in_electron_masses": 0.337, "unscreened_plasma_energy_eV": 1.35}, "undoped_in_a_uniform_background": {"gap_change_eV": -0.015, "fermi_level_above_the_conduction_edge_eV": 0.296, "optical_mass_in_electron_masses": 0.335, "unscreened_plasma_energy_eV": 1.36}, "undoped_with_rigid_bands": {"fermi_level_above_the_conduction_edge_eV": 0.295, "optical_mass_in_electron_masses": 0.336, "unscreened_plasma_energy_eV": 1.36, "states_at_the_fermi_level_per_eV_cm3": 2.4e+21}}, "band_at_the_fermi_surface": {"slope_over_the_undoped_band's": 1.0, "at_each_pair_of_k_points": [1.0, 1.0], "with_only_the_seven_nearest_put_down_to_the_array": 0.99, "with_the_array's_own_slowing": 0.97, "weight_kept_percent": 94, "on_the_dopant_percent": 1.0, "mostly_in_its_shell": "s", "on_the_replaced_atom_when_undoped_percent": 0.2}, "scattering_potential_for_electrons_eV_ang3": 48.0}, "no_result": {"HSE06": "It wasn't run in this cell."}, "agreement": "The methods agree on the number of free carriers. At the undoped lattice the gap changes by no more than 0.01 eV in r²SCAN, and narrows in TASK and LAK. Against the rigid bands', the optical mass changes by no more than 8% in r²SCAN, TASK and LAK."}, "run_times": ["PBEsol relaxation of a doped cell in VASP, 6 runs (64 atoms): 179 to 429 s each on 8 vCPUs (AMD EPYC, Intel Xeon).", "r²SCAN relaxation of a doped cell in VASP (64 atoms): 524 s on 16 vCPUs (AMD EPYC).", "r²SCAN relaxation of a doped cell in VASP, 2 runs (64 to 216 atoms): 1,083 to 2,265 s each on 32 vCPUs (AMD EPYC, Intel Xeon).", "r²SCAN bands of the doped cell in VASP (216 atoms): 1,785 s on 32 vCPUs (AMD EPYC).", "r²SCAN stress of the doped cell in VASP (216 atoms): 1,379 s on 32 vCPUs (Intel Xeon).", "r²SCAN stress of the undoped cell in VASP (216 atoms): 1,620 s on 32 vCPUs (AMD EPYC).", "r²SCAN bands of the undoped cell in VASP (216 atoms): 1,321 s on 32 vCPUs (AMD EPYC).", "r²SCAN bands of the undoped cell with carriers in a uniform background in VASP (216 atoms): 1,504 s on 32 vCPUs (AMD EPYC).", "TASK bands of the doped cell in VASP (216 atoms): 1,274 s on 32 vCPUs (AMD EPYC).", "TASK bands of the undoped cell in VASP (216 atoms): 814 s on 32 vCPUs (AMD EPYC).", "TASK bands of the undoped cell with carriers in a uniform background in VASP (216 atoms): 1,778 s on 32 vCPUs (AMD EPYC).", "LAK bands of the doped cell in VASP (216 atoms): 2,067 s on 32 vCPUs (AMD EPYC).", "LAK bands of the undoped cell in VASP (216 atoms): 1,505 s on 32 vCPUs (AMD EPYC).", "LAK bands of the undoped cell with carriers in a uniform background in VASP (216 atoms): 1,696 s on 32 vCPUs (Intel Xeon)."]}